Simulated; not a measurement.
{"formula": "CdAl2GeO6", "space_group": "C2/c", "property": "band gap", "method": {"name": "HSE06, without phonons or spin–orbit coupling, but for the values that name the coupling", "program": "dft", "known_error": "In our tests on crystals other than halides to which it gave 4 to 6 eV, HSE06 missed 14 measured band gaps by 0.4 eV on average, nearly always too narrow, and 28 edges of absorption by as much, either way."}, "structure": {"cell": {"a": 8.736, "b": 10.556, "c": 5.787, "beta": 115.53}, "sites": [["Cd", "4e", 0, 0.1068, 0.25], ["Al", "8f", 0.1299, 0.4245, 0.1701], ["Ge", "4e", 0, 0.8076, 0.25], ["O", "8f", 0.1007, 0.2631, 0.0501], ["O", "8f", 0.1184, 0.446, 0.4676], ["O", "8f", 0.1325, 0.0844, 0.6856]], "relaxed_in": "r²SCAN", "starting_structure": "a calculated one from the Alexandria database"}, "values": {"band_gap_eV": 4.05, "gap_type": "direct", "valence_top_at": "Γ", "conduction_bottom_at": "Γ", "least_direct_gap_eV": 4.05, "band_gap_with_spin_orbit_eV": 4.05}, "ground_state": {"method": "r²SCAN", "program": "dft", "energy_above_hull_meV_per_atom": 82, "band_gap_eV": 2.95, "magnetic_order": "none"}, "notes_on_the_results": {"notes": ["Spin–orbit coupling doesn't change the gap in r²SCAN on this structure, and so is taken not to change HSE06's."]}, "run_times": {"this_property": ["HSE06 single point with band energies (20 atoms, 36 k-points, bands at 5 k-points): 25 s on 16 vCPUs (Intel Xeon).", "r²SCAN+SOC single point with band energies (20 atoms, 36 k-points, with a search for the band edges over many further k-points): 19 s on 16 vCPUs (Intel Xeon).", "Together these used 12 vCPU-minutes.", "Of these, the runs added for a study of the band edges with spin–orbit coupling (methods run: r²SCAN+SOC) used 5.1 vCPU-minutes.", "A calculation may also rest on runs that weren't added for it."]}}